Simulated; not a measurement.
{"formula": "VPd9Al2", "space_group": "P4/mmm", "property": "relaxed structure and formation energy", "method": {"name": "r²SCAN", "program": "dft", "known_error": "On magnetic metals in our tests, it missed measured formation enthalpies by 0.08 eV per atom and volumes by 2% on average. Its competing phases and elements may have used any of our builds. Put on one zero, their energies agreed within 0.13 meV per atom in nine of ten, but about one magnetic run in fifty ended in another state."}, "notes": ["A learned potential took the relaxation's first steps, and DFT finished it. No distortion of lower symmetry was looked for, except any that an order of spins or orbitals brings, so the crystal may be unstable against one.", "The hull is built from a list of measured and predicted phases of these elements, in the same method. Most of those were relaxed by a learned potential and then loosely by DFT, which in a few left the potential's cell as it was.", "In our tests the cohesive energies of 22 transition metals missed by 0.4 eV per atom on average, and a compound carries its elements' errors in proportion.", "The states at the Fermi level are averaged over about 0.1 eV.", "A label such as Pd1 counts that element's sites, in the structure's order.", "The formation energy is relative to bcc V, fcc Pd (ferromagnetic in r²SCAN, unlike the real metal; the moments lower that metal by about 10 meV per Pd atom) and fcc Al.", "Our list of phases has no other structure of this formula, so none was compared.", "r²SCAN can give a metal moments that are too large, or that the real one lacks, and can choose the wrong order."], "structure": {"cell": {"a": 3.867, "c": 11.619}, "sites": [["V", "1a", 0, 0, 0], ["Pd", "1c", 0.5, 0.5, 0], ["Pd", "2e", 0, 0.5, 0.5], ["Pd", "2h", 0.5, 0.5, 0.3319], ["Pd", "4i", 0, 0.5, 0.1643], ["Al", "2g", 0, 0, 0.3384]], "relaxed_in": "r²SCAN", "before_relaxation": {"source": "a calculated one, made by putting other elements into a structure from the Materials Project or the Crystallography Open Database and relaxing it with the learned potential PET-OMat", "space_group": "P4/mmm", "cell": {"a": 3.9, "c": 11.656}, "sites": [["V", "1a", 0, 0, 0], ["Pd", "1c", 0.5, 0.5, 0], ["Pd", "2e", 0, 0.5, 0.5], ["Pd", "2h", 0.5, 0.5, 0.3311], ["Pd", "4i", 0, 0.5, 0.1626], ["Al", "2g", 0, 0, 0.3384]]}}, "values": {"formation_energy_eV_per_atom": -0.513, "energy_above_hull_meV_per_atom": 16, "cohesive_energy_eV_per_atom": 4.58, "band_gap_eV": 0.0, "states_at_fermi_level_per_eV_per_atom": 0.58, "unenhanced_sommerfeld_coefficient_mJ_per_K2_per_mol_of_atoms": 1.37, "density_g_per_cm3": 10.16, "volume_Å3_per_atom": 14.48, "magnetic_order": "antiferromagnetic", "kind_of_order_is_decided_in_this_method": true, "net_moment_μB_per_formula_unit": 0.0, "dimensions_of_bonding": 3, "is_polar": false, "nearest_neighbours_Å": {"Pd–Al": 2.7, "Pd–Pd": 2.72, "V–Pd": 2.72}, "neighbours": {"V": "12 Pd (8 at 2.72 and 4 at 2.73 Å) [cuboctahedron]", "Pd1": "8 Pd at 2.72 Å and 4 V at 2.73 Å [cuboctahedron]", "Pd2": "4 Al at 2.70 Å and 8 Pd (4 at 2.73 and 4 at 2.75 Å) [cuboctahedron]", "Pd3": "4 Al at 2.74 Å and 8 Pd (4 at 2.74 and 4 at 2.75 Å) [cuboctahedron]", "Pd4": "2 V at 2.72 Å, 8 Pd (2 at 2.72, 4 at 2.73 and 2 at 2.74 Å) and 2 Al at 2.80 Å [cuboctahedron]", "Al": "12 Pd (4 at 2.70, 4 at 2.74 and 4 at 2.80 Å) [cuboctahedron]"}, "shortest_distances_of_other_pairs_Å": {"Al–Al": 3.76, "V–V": 3.87, "V–Al": 3.93}, "lowest_mixture_of_other_formulas": [{"formula": "Pd13Al5", "space_group": "C2/m", "share_of_atoms": 0.6, "formation_energy_eV_per_atom": -0.714, "structure_is_by_analogy": true}, {"formula": "VPd5", "space_group": "Cmmm", "share_of_atoms": 0.2, "formation_energy_eV_per_atom": -0.224, "structure_is_from": "Alexandria"}, {"formula": "VPd3", "space_group": "I4/mmm", "share_of_atoms": 0.2, "formation_energy_eV_per_atom": -0.278, "structure_is_from": "the Materials Project"}], "energy_above_that_mixture_meV_per_atom": 16}, "notes_on_the_results": {"notes": ["The relaxed crystal is itself among the listed phases, one built by analogy with a form of VNi₉Al₂."]}, "run_times": {"relaxation_and_ground_state": ["The learned potential PET-OMat, first guess at the structure, which DFT may not use (12 atoms): 12 s on 4 vCPUs (Intel Xeon).", "r²SCAN single point, 3 runs (12 atoms): from 14 s (50 k-points, spin-polarised) to 24 s (256 k-points, spin-polarised, light settings) on 4 vCPUs (AMD EPYC), summing to 53 s.", "r²SCAN single point, 7 runs (spin-polarised): from 18 s (24 atoms, 128 k-points, light settings) to 41 s (24 atoms, 294 k-points) on 16 vCPUs (AMD EPYC), summing to 3.1 min.", "r²SCAN relaxation, 2 runs (spin-polarised): 33 s (12 atoms, 256 k-points, 8 steps) and 80 s (24 atoms, 128 k-points, 5 steps) on 16 vCPUs (AMD EPYC).", "r²SCAN single point with band energies (24 atoms, 294 k-points, bands at 72 k-points, spin-polarised): 64 s on 16 vCPUs (AMD EPYC).", "Together these used 1.7 vCPU-hours."]}}